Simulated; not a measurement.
{"formula": "K3ScV2O8", "space_group": "P-3m1", "property": "band gap under pressure", "method": {"name": "r²SCAN, from cells of slightly less and more volume with the shape and atoms relaxed, at 0 K", "program": "dft", "known_error": "In our tests of r²SCAN on nine mostly stiff crystals without moments, the gap's dE/d ln V was on average 1.0 eV from the measured one and its dE/dP 7 meV per GPa, though a soft crystal's error per GPa can be many times that."}, "notes": ["The remaining notes are on the crystal's structure and ground state.", "In a chromate or an alkali metal's vanadate, the gap in r²SCAN can be too wide, as four were by 15 to 23% in our tests."], "caution": "Some of these results are doubtful; see the notes after them.", "structure": {"cell": {"a": 5.755, "c": 7.422}, "sites": [["K", "1a", 0, 0, 0], ["K", "2d", "1/3", "2/3", 0.317], ["Sc", "1b", 0, 0, 0.5], ["V", "2d", "1/3", "2/3", 0.7502], ["O", "2d", "1/3", "2/3", 0.9718], ["O", "6i", 0.1704, 0.8296, 0.6681]], "relaxed_in": "r²SCAN", "starting_structure": "a measured one from the Crystallography Open Database"}, "values": {"gap_slope_with_pressure_meV_per_GPa": 7.6, "gap_slope_with_log_volume_eV": -0.42, "least_direct_gap_slope_with_log_volume_eV": -0.33, "hydrostatic_bulk_modulus_GPa": 54.8}, "ground_state": {"method": "r²SCAN", "program": "dft", "energy_above_hull_meV_per_atom": 0, "band_gap_eV": 3.52, "magnetic_order": "none"}, "notes_on_the_results": {"notes": ["With 2% less and more volume (steps of 0.02 in ln V), and the shape and atoms relaxed, the pressure changes by +1.16 and −1.03 GPa, which is a bulk modulus of 54.8 GPa. Each 1% of volume changes a by 0.26% and c by 0.48%.", "The r²SCAN gap changes by +9 meV when squeezed and by −7 meV when stretched, so dE/d ln V is −0.42 eV and dE/dP is 7.6 meV per GPa.", "The least direct gap changes by +7 meV when squeezed and by −7 meV when stretched, so its dE/d ln V is −0.33 eV and its dE/dP is 6.0 meV per GPa.", "A slope of under 1 eV in the volume is within the method's error, so even its sign is unsure."]}, "run_times": {"this_property": ["r²SCAN relaxation in a fixed cell, 7 runs (14 atoms, 240 k-points): from 6 s (1 step) to 16 s (6 steps) on 16 vCPUs (AMD EPYC), summing to 65 s.", "r²SCAN single point with band energies, 3 runs (14 atoms, 48 k-points, bands at 35 k-points): 10 to 11 s each on 4 vCPUs (AMD EPYC), summing to 32 s.", "Together these used 19 vCPU-minutes."]}}